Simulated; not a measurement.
{"formula": "KBaScF6", "space_group": "P-31c", "property": "electric field gradients and quadrupole couplings", "method": {"name": "r²SCAN", "program": "dft", "known_error": "In our tests on 74 crystals, 83 quadrupole couplings of various elements lay typically 10% from the measured ones, and within 25% four times in five, though small ones can be far off."}, "notes": ["The gradients are for atoms at rest. Vzz is the tensor's principal value of largest size. A coupling is the size of eQVzz/h, for the isotope's tabulated quadrupole moment Q (Stone, IAEA, INDC(NDS)-0833, 2021).", "The remaining notes are on the crystal's structure and ground state.", "The gap of a halide in r²SCAN is typically 25 to 35% too narrow, by our tests."], "values": {"sites": {"K": {"Vzz_1e21_V_per_m2": 2.08, "asymmetry": 0.0, "isotope": "39K", "quadrupole_coupling_size_MHz": 3.03, "highest_NQR_line_MHz": 1.52}, "Ba": {"Vzz_1e21_V_per_m2": 5.47, "asymmetry": 0.0, "isotope": "137Ba", "quadrupole_coupling_size_MHz": 31.2, "highest_NQR_line_MHz": 15.6}, "Sc": {"Vzz_1e21_V_per_m2": 0.7, "asymmetry": 0.0, "Vzz_axis": "along c", "isotope": "45Sc", "quadrupole_coupling_size_MHz": 3.72, "highest_NQR_line_MHz": 0.797}, "F": {"Vzz_1e21_V_per_m2": 2.72, "asymmetry": 0.43}}}, "structure": {"cell": {"a": 6.17, "c": 10.209}, "sites": [["K", "2c", "1/3", "2/3", 0.25], ["Ba", "2b", 0, 0, 0], ["Sc", "2d", "2/3", "1/3", 0.25], ["F", "12i", 0.0698, 0.3871, 0.6388]], "relaxed_in": "r²SCAN", "starting_structure": "a calculated one from the Alexandria database"}, "ground_state": {"method": "r²SCAN", "program": "dft", "energy_above_hull_meV_per_atom": 69, "magnetic_order": "none"}, "run_times": {"this_property": ["r²SCAN single point with electric field gradients (18 atoms, 144 k-points): 21 s on 4 vCPUs (Intel Xeon)."]}}